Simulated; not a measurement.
{"formula": "Mg2SBr2", "space_group": "R-3m", "property": "effective masses", "method": {"name": "r²SCAN+rVV10 without spin–orbit coupling or phonons, as the bare bands' conductivity masses, averaged over each edge's carriers at 300 K", "program": "The DFT code and BoltzTraP2 26.3.1", "known_error": "In our tests against HSE06 with spin–orbit coupling, r²SCAN's mean masses were 8% off for the electrons of 12 semiconductors and 13% off for the holes of nine, which were mostly too light."}, "notes": ["A carrier's mass is the harmonic mean over directions.", "The distance to the next band is the least at one k-point, among the states within 0.1 eV of the edge.", "Spin–orbit coupling splits a degenerate valence top, and can make the holes' density-of-states mass lighter.", "Coordinates of k are in the reciprocal axes of the conventional cell.", "The remaining notes are on the crystal's structure and ground state.", "The gap in r²SCAN+rVV10 is typically 20 to 30% too narrow, by our tests."], "structure": {"cell": {"a": 3.749, "c": 27.881}, "sites": [["Mg", "6c", 0, 0, 0.3866], ["S", "3a", 0, 0, 0], ["Br", "6c", 0, 0, 0.2254]], "relaxed_in": "r²SCAN+rVV10", "starting_structure": "a calculated one from the Alexandria database"}, "values": {"electron_mass_mₑ": 0.54, "electron_masses_by_direction_mₑ": {"in the ab plane": 0.37, "along c": 5.4}, "electron_density_of_states_mass_mₑ": 1.8, "effective_density_of_conduction_states_at_300_K_per_cm3": 5.9e+19, "conduction_bottom_at": "zone-boundary point k = (0.5, 0, 0.5)", "distance_to_the_next_conduction_band_eV": 1.27, "hole_mass_mₑ": 2.1, "hole_masses_by_direction_mₑ": {"in the ab plane": 1.6, "along c": 5.3}, "hole_density_of_states_mass_mₑ": 4.9, "effective_density_of_valence_states_at_300_K_per_cm3": 2.7e+20, "valence_top_at": "Γ", "distance_to_the_next_valence_band_eV": 0.0}, "ground_state": {"method": "r²SCAN+rVV10", "program": "dft", "energy_above_hull_meV_per_atom": 8, "magnetic_order": "none"}, "notes_on_the_results": {"notes": ["Two bands meet at the valence top, to within 5 meV.", "The remaining notes are on the crystal's structure and ground state.", "The crystal's relaxation began in space group C2/m with 5 atoms in the primitive cell, and ended within 0.03 Å of the higher symmetry of space group R-3m."]}, "run_times": {"this_property": ["r²SCAN+rVV10 single point with band energies (5 atoms, 72 k-points, bands at 138 k-points): 9 s on 4 vCPUs (AMD EPYC).", "r²SCAN+rVV10 single point with band energies, 4 runs (5 atoms, 72 k-points): from 6 s to 8 s (both of those: bands at 320 k-points) on 16 vCPUs (AMD EPYC), summing to 28 s.", "BoltzTraP2, band interpolation and Boltzmann transport (5 atoms, 6 bands, 653 irreducible k-points): 13 s on 4 vCPUs (AMD EPYC).", "Together these used 8.9 vCPU-minutes."]}}